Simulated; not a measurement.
{"property": "XPS core-level shifts at a defect", "host": "α-Al₂O₃", "formula": "Al2O3", "space_group": "R-3c", "defect": "C on a site of Al next to Cl on a site of O", "symbol": "C_Al–Cl_O(+2)", "charge": 2, "series": ["Core-level shifts of C in α-Al₂O₃", "Core-level shifts of Cl in α-Al₂O₃", "Core-level shifts of the host's atoms around a guest on a site of Al next to Cl on a site of O in α-Al₂O₃"], "method": "Every value is calculated by DFT, and not measured, in the plane-wave PAW program VASP 6.6.1. The cell has 190 sites, on a lattice from r²SCAN in our DFT code, with one mean-value k-point, a cutoff of 410 eV and the PAW files Al_GW, C, Cl_GW and O. The start is the lowest state of this charge in an earlier search of many sites, shapes and spins, in r²SCAN and HSE06. Its relaxation is in the meta-GGA r²SCAN, as a closed shell. That state's bonds, charges and core levels are used to choose at most three atoms, within 5.5 Å of the defect. On that structure, r²SCAN, the screened hybrid HSE06 and the GGA PBEsol give each one's binding energy as the difference of two total energies (ΔSCF), without and with a whole core hole. Its electron leaves the cell, the valence electrons relax, and the atoms and the other core electrons are held. The hole has no spin, and there is no spin–orbit coupling. Such an energy holds a constant of the PAW file, so only its shift is given, from a reference in the same supercell. Our own code aligns each cell with the perfect one by its far atoms' core levels, and takes out the potential of a charged defect's images, as Kumagai and Oba's point charges (Phys. Rev. B 89, 195205) in the crystal's calculated static permittivity. Bader charges are from critic2, with the smooth valence density summed in the whole density's basins, so they can differ from all-electron ones. The warm-ups start from neutral atoms' density, which in a charged cell draws a harmless warning from VASP's mixer (BRMIX).", "definitions": "A positive shift is to a higher binding energy. It's that between two peaks of one sample, with one Fermi level, in the limit of few defects. A defect that moves the Fermi level also moves all the peaks together, which isn't counted. A charged defect's own potential is counted, with no screening by free carriers or by a nearby defect of the other sign. The initial-state part is from the Kohn–Sham core level in the ground state, and the screening part is the rest, which is negative where the electrons screen the hole better than at the reference. The final state is the one that an SCF with a closed shell reached, and there are no satellites, widths or intensities. Few atoms lie beside a dilute defect, so a shift doesn't show that its peak could be seen. A small v is a vacancy.", "lab_check": "This method missed its lab check, whose mark was a mean miss of 25%. On 36 shifts of a host's atom with one or two known bonds changed, r²SCAN's mean miss was 0.63 eV, or 56% of the measured shifts' mean size (59% in HSE06 and 52% in PBEsol). Of the 34 that were measured at 0.3 eV or more, it gave 33 the right sign and 1 almost no shift, but it gave the smaller shift of Si–H in silicon the wrong sign. All are lines of O, C, Si, Ge or As, so no metal's line was checked, and none was measured at a lone defect in a bulk crystal. They are of the same bond at a surface, at an interface or in a film, where its strain, screening and charge differ. Our shift was too large in 13 of the 14 where our defect was charged (mostly O–H), and too small in 15 of the 22 where it was neutral. On 6 shifts between two forms of a guest, mostly in heavily doped or implanted samples, r²SCAN's mean miss was 2.55 eV (89%), with every sign right. Most of that miss is from two shifts in SiO₂ between forms of opposite charge, which it made about 2.5 times too large.", "known_error": "In our tests in r²SCAN, a cell about twice as large moved 35 shifts at 16 charged defects by a mean 0.02 eV (1.5% of their mean size) and at most 0.08, and 12 shifts at 6 neutral ones by a mean 0.04 eV (6%) and at most 0.15, at a deep defect in silicon. A cutoff of 600 eV with harder PAW files for the light elements moved 20 shifts by a mean 0.01 eV (0.7%). Like atoms' core levels in the perfect cells differ by up to 0.04 eV, and mostly by under 0.01, so a shift of under 0.1 eV means little. Searching 61 defects again, with three times the random moves, found a lower state at 7 of their 183 stable charges (4%).", "lines": [{"line": "C 1s", "atom": "C1", "which": "the defect's own C", "neighbours_in_r²SCAN": "3 O at 1.29 to 1.30 Å", "Bader_charge_in_r²SCAN_e": 2.31, "against": "the line of C_Al(+1) in the same crystal", "note": "With the hole the lowest empty level lies only 0.19 eV in r²SCAN and 0.15 eV in PBEsol above the highest filled one, at this k-point. So some charge may have fallen towards that hole, or another final state may lie close by, and this shift is less sure. With the hole in the reference the lowest empty level lies only 0.16 eV in r²SCAN and 0.14 eV in PBEsol above the highest filled one, at this k-point. So some charge may have fallen towards that hole, or another final state may lie close by, and this shift is less sure.", "shift_eV": {"r²SCAN": 0.18, "HSE06": 0.2, "PBEsol": 0.2}, "agreement_between_methods": "The three methods agree on the sign. They span 0.02 eV, or 10% of their mean size.", "parts_in_r²SCAN_eV": {"initial_state": 0.12, "screening": 0.06}, "alignment_and_images_included_in_r²SCAN_eV": 0.38, "reference_sites_in_r²SCAN": [{"neighbours": "3 O at 1.30 Å", "Bader_charge_e": 2.31}]}, {"line": "Cl 2p", "atom": "Cl2", "which": "the defect's own Cl", "neighbours_in_r²SCAN": "3 Al at 2.15 to 2.28 Å, 1 C at 2.60 Å and 6 O at 2.62 to 2.72 Å", "Bader_charge_in_r²SCAN_e": -0.84, "against": "the line of Cl_O(+1) in the same crystal", "shift_eV": {"r²SCAN": -0.93, "HSE06": -0.93, "PBEsol": -0.85}, "agreement_between_methods": "The three methods agree on the sign. They span 0.08 eV, or 9% of their mean size.", "parts_in_r²SCAN_eV": {"initial_state": -0.89, "screening": -0.04}, "alignment_and_images_included_in_r²SCAN_eV": 0.23, "reference_sites_in_r²SCAN": [{"neighbours": "4 Al at 2.13 to 2.26 Å and 8 O at 2.66 to 2.76 Å", "Bader_charge_e": -0.91}]}, {"line": "O 1s", "atom": "O5", "which": "the O whose bonds the defect changes most, or one of several such, which is on or near a site of its own, 1.3 Å from the nearest part of the defect", "neighbours_in_r²SCAN": "1 C at 1.30 Å and 2 Al at 1.97 to 2.06 Å", "Bader_charge_in_r²SCAN_e": -1.36, "against": "the line of O in the perfect crystal", "shift_eV": {"r²SCAN": 3.13, "HSE06": 3.15, "PBEsol": 2.98}, "agreement_between_methods": "The three methods agree on the sign. They span 0.17 eV, or 6% of their mean size.", "parts_in_r²SCAN_eV": {"initial_state": 3.16, "screening": -0.03}, "alignment_and_images_included_in_r²SCAN_eV": 0.67, "reference_sites_in_r²SCAN": [{"neighbours": "4 Al at 1.86 to 1.97 Å", "Bader_charge_e": -1.67}]}], "structure_in_r²SCAN": {"shape": "One C lies between the sites, with 3 O at 1.29 to 1.30 Å. One Cl lies 0.32 Å from a 4-fold site of O, with 3 Al at 2.15 to 2.28 Å, 1 C at 2.60 Å and 6 O at 2.62 to 2.72 Å. One Al lies between the sites, with 6 O at 1.81 to 2.02 Å. A 6-fold site of Al is empty, 1.35 Å from the C, 1.59 Å from the Cl and 4.25 Å from the Al. A 6-fold site of Al is empty, 1.30 Å from the C, 3.75 Å from the Cl and 1.60 Å from the Al. The two empty sites are 2.65 Å apart.", "largest_force_eV_per_Å": 0.02, "triplet_above_the_closed_shell_at_this_structure_and_k_point_eV": 4.88, "nearest_and_most_shifted_atoms": {"columns": "atom, x, y and z (Å from the defect's middle), Bader charge (e), and initial-state shift (eV; Al 2p, C 1s, Cl 2p and O 1s) from its own site in the perfect crystal, or for one of the defect's own atoms from its reference", "rows": ["C1 0.148 0.247 -0.126 +2.31 +0.12", "Cl2 -0.536 -0.938 -2.332 -0.84 -0.89", "Al3 0.132 0.230 2.770 +2.49 +1.12", "O4 0.785 1.368 -0.154 -1.37 +3.22", "O5 -1.150 0.255 -0.084 -1.36 +3.16", "O6 0.801 -0.876 -0.079 -1.37 +3.17", "O7 1.811 0.146 2.094 -1.67 +0.95", "O8 -0.627 1.727 2.083 -1.67 +0.97", "O9 -0.779 -1.183 2.088 -1.67 +1.00", "O10 -1.381 0.295 4.091 -1.69 +1.33", "O11 0.948 1.513 4.094 -1.69 +1.33", "O12 0.835 -1.119 4.096 -1.69 +1.35", "O13 1.954 0.355 -2.371 -1.63 -0.96", "O14 -0.926 1.745 -2.375 -1.63 -0.92", "Al15 -2.464 -1.105 -3.273 +2.49 +0.58", "Al16 0.142 -2.633 -1.004 +2.50 +1.17"]}, "references": {"C_Al(+1)": "One C lies 0.86 Å from a 6-fold site of Al, with 3 O at 1.30 Å.", "Cl_O(+1)": "One Cl lies on a 4-fold site of O, with 4 Al at 2.13 to 2.26 Å and 8 O at 2.66 to 2.76 Å."}, "primitive_cell_Å": ["-4.7596 0.0000 0.0000", "2.3798 -4.1219 0.0000", "-2.3798 1.3740 4.3321"], "supercell_matrix": [[-2, -3, -1], [0, 2, -1], [3, 0, -1]], "nearest_image_Å": 12.7}, "run_times": ["r²SCAN relaxation in VASP, with core levels and a triplet's single point, 3 runs (190 atoms): 694 to 1,220 s each on 16 vCPUs (AMD EPYC).", "r²SCAN relaxation of the perfect cell in VASP, with core levels and Bader charges (190 atoms): 284 s on 16 vCPUs (AMD EPYC).", "r²SCAN single point in VASP, and its Bader charges in critic2, 4 runs (190 atoms): 224 to 337 s each on 16 vCPUs (AMD EPYC, Intel Xeon).", "r²SCAN single points without a core hole and with each, in VASP, from a semilocal warm-up, 4 runs (190 atoms): 305 to 791 s each on 16 vCPUs (AMD EPYC).", "HSE06 single point without a core hole, in VASP, from a semilocal warm-up, 4 runs (190 atoms): 737 to 1,161 s each on 16 vCPUs (AMD EPYC, Intel Xeon).", "HSE06 single point with a core hole, in VASP, from a semilocal warm-up, 6 runs (190 atoms): 929 to 1,529 s each on 16 vCPUs (AMD EPYC).", "PBEsol single points without a core hole and with each, in VASP, from a semilocal warm-up, 4 runs (190 atoms): 150 to 482 s each on 16 vCPUs (AMD EPYC).", "PBEsol single point without a core hole, in VASP, from a semilocal warm-up (190 atoms): 63 s on 16 vCPUs (Intel Xeon)."]}